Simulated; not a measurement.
{"formula": "Cu2Hg2SF6", "space_group": "Fd-3m", "property": "electronic permittivity and Born charges", "method": {"name": "HSE06 perturbation theory, with the ions held, on the structure from r²SCAN", "program": "dft", "known_error": "In our tests of HSE06 on 15 magnetic insulators, beside four in which it gave no value or didn't finish, the electronic permittivity was typically 6% from the measured one, and no crystal's mean error was much over 10%, except in two compounds of Eu, whose values were 20 and 51% too high."}, "notes": ["HSE06, or a U, can also open a gap in a crystal that is really a metal, and an insulator's response then doesn't apply to it.", "The remaining notes are on the crystal's structure and ground state.", "Without a U, r²SCAN can turn an insulating oxide or halide with moments into a metal.", "r²SCAN can give a metal moments that are too large, or that the real one lacks, and can choose the wrong order."], "caution": "Some of these results are doubtful; see the notes after them.", "structure": {"origin_choice": 2, "cell": {"a": 10.74}, "sites": [["Cu", "16c", 0, 0, 0], ["Hg", "16d", 0.5, 0.5, 0.5], ["S", "8b", 0.375, 0.375, 0.375], ["F", "48f", 0.3174, 0.125, 0.125]], "relaxed_in": "r²SCAN", "starting_structure": "a measured one from the Crystallography Open Database"}, "values": {"electronic_permittivity": null, "refractive_index": null, "principal_refractive_indices": null, "birefringence": null, "reflectance_below_the_gap": null, "electronic_polarisability_Å3_per_formula_unit": null, "electronic_permittivity_tensor": null, "born_charges_e": null}, "ground_state": {"method": "r²SCAN", "program": "dft", "energy_above_hull_meV_per_atom": 7, "magnetic_order": "ferromagnetic", "kind_of_order_is_decided_in_this_method": false}, "notes_on_the_results": {"notes": ["No permittivity is given. In HSE06 this magnet came out with no gap, or almost none. Its states weren't searched in that functional, so that needn't be the lowest.", "The crystal has no gap in r²SCAN, and a separate run found one of 2.61 eV in HSE06. That gap is from a start with the d or f orbitals filled another way, which ends 120 meV per atom below the usual start, with no atom moved. That gap is without spin–orbit coupling, which could narrow or close it. A run from such a start needn't keep the magnetic order.", "The remaining notes are on the crystal's structure and ground state.", "The magnetic order is undecided, since the lowest states are too close to rank with confidence.", "The Cu ions lie on a symmetry axis and, by a rough count from the net moment, may have their d level partly filled, and no run started from a Jahn–Teller distortion that alternates from ion to ion. So r²SCAN could have missed a gap that needs such a distortion, or an order of the orbitals or charges."]}, "run_times": {"this_property": ["HSE06 single point (22 atoms, 3×3×3 k-mesh, spin-polarised): 2.0 min on 16 vCPUs (AMD EPYC)."]}}